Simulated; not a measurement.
{"formula": "Y2AgAu3Al4", "space_group": "P-4m2", "property": "phonon-limited electrical resistivity", "method": {"name": "Harmonic phonons and their coupling to the electrons by linear response in r²SCAN, without spin–orbit coupling, and then the Boltzmann equation, whose result our own script scales to the converged plasma energy", "program": "dft", "known_error": "In our tests it gave 0.35 to 1.6 times the measured resistivities of 37 compounds, and typically 0.85 times."}, "notes": ["Ag and Au are ordered here on sites with like surroundings, over which a real sample may mix them at random. The resistivity is the ordered model's. Scattering by disorder is left out, and can far outweigh the phonons', so the disordered alloy's may be many times higher.", "The mesh of phonons stands for a supercell 12 Å wide. The electrons' smearing of 0.4 eV, with which the phonons were calculated, can hide a weak charge-density wave. For the sums over the Fermi surface, the phonons and their coupling were interpolated onto a much denser mesh.", "The resistivity that is given without an axis is the inverse of the conductivity's mean over directions, the mean free path is a mean too, and the plasma energy a root mean square.", "Spin–orbit coupling is left out, which may matter with Au.", "In our tests on 20 superconductors, λ in r²SCAN was typically 1.5 times the value inferred from experiment."], "caution": "Some of these results are doubtful; see the notes after them.", "values": {"resistivity_300K_microohm_cm": 17, "resistivity_by_axis_300K_microohm_cm": {"a": 15, "c": 24}, "resistivity_rise_300K_percent_per_K": 0.36, "resistivity_77K_microohm_cm": 3.0, "resistivity_of_8nm_wire_along_best_of_three_axes_300K_microohm_cm": 26, "current_weighted_mean_free_path_300K_nm": 7.8, "drude_lifetime_300K_fs": 9.9, "electronic_thermal_conductivity_by_wiedemann_franz_300K_W_per_m_K": 44, "plasma_energy_eV": 5.4, "plasma_energy_by_axis_eV": {"a": 5.8, "c": 4.5}, "root_mean_square_fermi_speed_1e6_m_per_s": 0.72, "states_of_both_spins_at_fermi_level_per_eV_per_atom": 0.42, "electron_phonon_coupling_lambda": 0.4, "transport_electron_phonon_coupling": 0.43, "phonon_energy_below_which_half_of_the_transport_coupling_lies_meV": 12, "phonon_energy_below_which_half_of_the_resistivity_at_77K_lies_meV": 10}, "structure": {"cell": {"a": 4.289, "c": 10.596}, "sites": [["Y", "2g", 0, 0.5, 0.2508], ["Ag", "1a", 0, 0, 0], ["Au", "1b", 0.5, 0.5, 0], ["Au", "2g", 0, 0.5, 0.6336], ["Al", "1c", 0.5, 0.5, 0.5], ["Al", "1d", 0, 0, 0.5], ["Al", "2g", 0, 0.5, 0.8659]], "relaxed_in": "r²SCAN", "starting_structure": "a calculated one from the Alexandria database"}, "ground_state": {"method": "r²SCAN", "program": "dft", "energy_above_hull_meV_per_atom": 0, "magnetic_order": "none"}, "notes_on_the_results": {"notes": ["In μΩ cm, the resistivity is 1207 times the transport coupling, λ_tr, over the square of the plasma energy in eV, times 0.96 for how fully 300 K excites the phonons, and times 1.00 for the rest: the current favours the states that scatter least, and the bands change within kT of the Fermi level. The rise with temperature and the value at 77 K are by Ziman's formula, which at 77 K lay 10 to 80% above the full Boltzmann equation in our tests.", "The wire is a square one along a, the best of three directions at right angles, whose walls scatter every electron diffusely. Wires in other directions may differ: in our two tests on cubic metals, they gave up to 7% more in NiAl, and about twice as much in ReO₃.", "The mean free path isn't scaled to the converged plasma energy, and its convergence with the mesh for the Fermi surface wasn't checked. With an eighth of the points on the mesh for the Fermi surface, the resistivity comes out within 1%, and the wire's differs by under 1%. The full mesh's density of states is within 3% of the converged one. The phonons' own mesh wasn't refined. At q = (0, 0, 0.5), q = (0.5, 0, 0.5) and q = (0.5, 0.5, 0.5) in the reciprocal axes of the cell that is given, where a distortion would double the primitive cell, the phonons are merely interpolated, so an instability there could be missed."]}, "run_times": {"this_property": ["r²SCAN single point, 2 runs (10 atoms): 14 s (64 k-points) and 39 s (432 k-points) on 4 vCPUs (Intel Xeon).", "r²SCAN relaxation (10 atoms, 196 k-points, 4 steps): 25 s on 4 vCPUs (Intel Xeon).", "r²SCAN relaxation (10 atoms, 432 k-points, 4 steps): 32 s on 16 vCPUs (Intel Xeon).", "r²SCAN DFPT electron–phonon coupling with its ground state, Boltzmann resistivity and Eliashberg equations (10 atoms, 216 k-points, 8-point q-mesh, 4,096-point fine k- and q-mesh): 45 min on 60 vCPUs (Intel Xeon).", "Together these used 45 vCPU-hours."]}}